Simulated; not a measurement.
{"material": "amorphous Sc₀.₇Ga₀.₃O₁.₅ on 4H-SiC", "family": "amorphous insulators on GaN and silicon carbide", "design": {"channel": "4H-SiC", "host": "Sc", "guest": "Ga", "share": 0.3, "nitrogen": 0}, "what": "one cell of amorphous Sc₀.₇Ga₀.₃O₁.₅", "formula": "Ga13Sc31O66", "method": "Quenched from the melt with the learned potential PET-MAD, which also gave the vibrations, and relaxed with its cell in r²SCAN (our DFT code). The gap with vibrations is from one snapshot, so its difference from the gap at rest is noisy. A gap is at Γ. It passes over one filled level for every 20 anions, and up to as many empty ones that are spread over fewer than ten atoms. Our DFT code is version 0.2.0, and VASP is version 6.6.1, in our patched build r10. PET-MAD gives forces in two ways, as the gradient of its energy and by a quicker direct prediction, which needn't agree with it. This cell was quenched with the gradient, and the glasses in the method's own check against measurements with the direct forces. The optical permittivity is from r²SCAN in VASP.", "check_against_measurements": {"summary": "Barriers for holes were compared with 18 photoemission values from three groups, mostly of simple oxides on GaN. A change of insulator within one group's values was 0.63 eV off, against 1.03 eV for predicting no change, but among the metal oxides alone it was hardly better than predicting no change. Barriers for electrons failed the same check (1.6 eV off, no better than no change), and oxynitrides, the interface's own dipole and the other properties are unchecked.", "properties": {"barrier for holes": {"bar": "missed, with an error in a change of 0.63 eV, where 0.5 was allowed and predicting no change gives 1.03", "least_change_taken_as_resolved": "0.65 eV"}}, "failed": {"barrier for electrons": "an error in a change of 1.63 eV, against a bar of 0.50 and 1.60 for predicting no change"}}, "known_limit": "Against 12 measured cases on GaN and SiC, ten of this method's conduction edges were within about 0.8 eV, as often high as low. MgO's was about 3 eV too low, and that of an oxide of Al and Ti 1.5 eV too high. So a change in the barrier for electrons between insulators was no better than predicting none.", "caveats": ["By our own rule, a cell is partly crystallised if its cations' strongest Bragg peak is over half a perfect crystal's. Glassy ones have 0.15 to 0.4 of it, and some lie between.", "The hybrid's gaps of these glasses can miss those of real films by about 2 eV either way. Silica's is 9.9 eV against a measured 8.9 (Afanas'ev and Stesmans, 2000), and MgO's barriers on GaN are 2.3 eV for holes and 0.1 for electrons, against a measured 1.2 and 2.8 (Supardan and colleagues, 2019)."], "quench_ps": 14.1, "partly_crystallised": false, "density_g_cm3": 4.163, "optical_permittivity_zz": 4.024, "gap_ev": {"r2scan": 4.058, "hse06": 5.143, "dielectric_dependent_pbe0": 5.872, "dielectric_dependent_pbe0_with_vibrations": 5.711}, "cations": {"Ga": {"anions_around": 4.615, "median_bond_angstrom": 1.901}, "Sc": {"anions_around": 5.968, "median_bond_angstrom": 2.126}}, "largest_force_left_ev_angstrom": 0.018, "structure_from_learned_potential": {"lattice_angstrom": [[11.114, 0.0, 0.0], [0.0, 11.114, 0.0], [0.0, 0.0, 11.114]], "sites_fractional": [["O", 0.5159, 0.7688, 0.2831], ["Sc", 0.9106, 0.9315, 0.817], ["O", 0.0831, 0.0617, 0.4845], ["O", 0.6302, 0.3391, 0.0448], ["O", 0.1021, 0.9373, 0.9003], ["Sc", 0.0488, 0.4139, 0.9987], ["Sc", 0.5705, 0.1928, 0.1379], ["Sc", 0.0965, 0.128, 0.9322], ["Sc", 0.4264, 0.704, 0.4351], ["O", 0.079, 0.4029, 0.4908], ["Sc", 0.2871, 0.3272, 0.8407], ["O", 0.5403, 0.5363, 0.3641], ["O", 0.3039, 0.6064, 0.3421], ["O", 0.7225, 0.1501, 0.8416], ["O", 0.7182, 0.9433, 0.3947], ["O", 0.7595, 0.6757, 0.3514], ["Ga", 0.9808, 0.6662, 0.5102], ["O", 0.3751, 0.0511, 0.501], ["Sc", 0.7402, 0.7453, 0.9778], ["O", 0.2548, 0.1331, 0.3074], ["Ga", 0.6671, 0.0676, 0.4998], ["Ga", 0.5729, 0.6262, 0.2172], ["Sc", 0.7878, 0.399, 0.1157], ["O", 0.2688, 0.1428, 0.8424], ["O", 0.0654, 0.2329, 0.0901], ["O", 0.9129, 0.0479, 0.9829], ["O", 0.3605, 0.8934, 0.0314], ["Sc", 0.3805, 0.447, 0.3067], ["O", 0.5491, 0.782, 0.7802], ["O", 0.7019, 0.6082, 0.8685], ["Sc", 0.2339, 0.9411, 0.4745], ["Ga", 0.3325, 0.5435, 0.0296], ["O", 0.0905, 0.3033, 0.8518], ["O", 0.1933, 0.379, 0.28], ["O", 0.5915, 0.7432, 0.5342], ["Sc", 0.626, 0.9015, 0.2157], ["O", 0.2073, 0.9819, 0.6622], ["Ga", 0.788, 0.2545, 0.3824], ["O", 0.8275, 0.6257, 0.574], ["O", 0.2485, 0.3956, 0.0169], ["Ga", 0.0935, 0.1057, 0.6478], ["O", 0.9772, 0.1017, 0.7615], ["O", 0.9499, 0.8294, 0.4718], ["O", 0.4989, 0.1428, 0.9783], ["Sc", 0.5768, 0.503, 0.9633], ["Sc", 0.1728, 0.6969, 0.2554], ["Ga", 0.4606, 0.7915, 0.9397], ["Ga", 0.7429, 0.0565, 0.9715], ["O", 0.9076, 0.3945, 0.6964], ["O", 0.4115, 0.5955, 0.5988], ["O", 0.8795, 0.3462, 0.9762], ["Sc", 0.5731, 0.2619, 0.852], ["O", 0.4482, 0.2512, 0.7079], ["Sc", 0.3871, 0.0827, 0.6768], ["Sc", 0.7778, 0.5151, 0.7304], ["O", 0.8098, 0.4175, 0.3842], ["O", 0.4612, 0.524, 0.1371], ["O", 0.3746, 0.3351, 0.4587], ["Sc", 0.0951, 0.7097, 0.9575], ["O", 0.7268, 0.914, 0.8843], ["O", 0.9582, 0.0165, 0.2387], ["O", 0.0486, 0.557, 0.9003], ["O", 0.7086, 0.5786, 0.1209], ["Sc", 0.7006, 0.54, 0.4549], ["Ga", 0.3667, 0.0489, 0.9529], ["O", 0.2222, 0.738, 0.8164], ["O", 0.92, 0.7897, 0.9317], ["O", 0.7019, 0.3758, 0.8106], ["O", 0.0203, 0.6207, 0.3523], ["O", 0.1787, 0.2415, 0.6209], ["Sc", 0.8614, 0.2701, 0.8162], ["O", 0.7934, 0.2387, 0.2101], ["Ga", 0.2318, 0.8998, 0.804], ["Sc", 0.8792, 0.6582, 0.2193], ["O", 0.426, 0.2815, 0.2179], ["O", 0.4318, 0.6281, 0.9225], ["Sc", 0.0845, 0.4131, 0.6664], ["O", 0.231, 0.8634, 0.3038], ["O", 0.2667, 0.4542, 0.709], ["O", 0.8238, 0.1355, 0.4964], ["Sc", 0.2453, 0.2543, 0.16], ["Sc", 0.9275, 0.0002, 0.4158], ["O", 0.6822, 0.0467, 0.1187], ["O", 0.482, 0.0354, 0.2433], ["Sc", 0.3165, 0.9768, 0.1947], ["O", 0.0289, 0.7537, 0.1462], ["Sc", 0.7613, 0.7961, 0.5001], ["O", 0.2465, 0.092, 0.0675], ["O", 0.6197, 0.5064, 0.6272], ["O", 0.29, 0.7831, 0.5374], ["O", 0.5803, 0.0305, 0.6389], ["O", 0.7979, 0.8864, 0.6635], ["Sc", 0.2477, 0.6488, 0.6632], ["Ga", 0.6476, 0.9113, 0.7333], ["Sc", 0.1607, 0.2483, 0.4344], ["Ga", 0.5499, 0.6577, 0.6704], ["O", 0.0822, 0.6074, 0.6225], ["Ga", 0.9524, 0.1762, 0.1945], ["O", 0.4538, 0.3995, 0.8853], ["Sc", 0.4307, 0.1703, 0.3728], ["O", 0.5848, 0.7957, 0.0517], ["O", 0.7968, 0.8164, 0.1488], ["O", 0.219, 0.6466, 0.086], ["Sc", 0.4252, 0.4096, 0.6148], ["Sc", 0.944, 0.9015, 0.0988], ["O", 0.9893, 0.2456, 0.3417], ["O", 0.6165, 0.1987, 0.4043], ["Sc", 0.013, 0.4323, 0.3312], ["O", 0.9466, 0.4884, 0.1611], ["O", 0.3951, 0.9495, 0.813]]}, "structure_after_r2scan": {"lattice_angstrom": [[10.873, -0.174, 0.091], [-0.174, 11.412, -0.07], [0.091, -0.07, 10.792]], "sites_fractional": [["O", 0.5202, 0.7774, 0.3105], ["Sc", 0.9381, 0.9134, 0.78], ["O", 0.0806, 0.0649, 0.4868], ["O", 0.6259, 0.3392, 0.0555], ["O", 0.0889, 0.9433, 0.9247], ["Sc", 0.0533, 0.4066, 0.999], ["Sc", 0.5758, 0.1862, 0.1467], ["Sc", 0.0887, 0.1321, 0.9372], ["Sc", 0.4303, 0.7002, 0.453], ["O", 0.0685, 0.4008, 0.486], ["Sc", 0.2818, 0.3187, 0.8237], ["O", 0.5391, 0.5496, 0.3645], ["O", 0.3039, 0.6104, 0.3527], ["O", 0.7145, 0.1661, 0.8478], ["O", 0.7208, 0.9398, 0.3911], ["O", 0.7487, 0.6755, 0.3349], ["Ga", 0.9902, 0.6636, 0.5017], ["O", 0.347, 0.0537, 0.5202], ["Sc", 0.738, 0.769, 0.953], ["O", 0.2533, 0.1441, 0.3097], ["Ga", 0.6715, 0.068, 0.4939], ["Ga", 0.5805, 0.6442, 0.2135], ["Sc", 0.7894, 0.3921, 0.1304], ["O", 0.2558, 0.1361, 0.8295], ["O", 0.0724, 0.2397, 0.0944], ["O", 0.9134, 0.0742, 0.0206], ["O", 0.368, 0.9036, 0.0492], ["Sc", 0.3831, 0.4522, 0.3048], ["O", 0.5668, 0.8244, 0.8364], ["O", 0.6783, 0.6263, 0.8319], ["Sc", 0.216, 0.9224, 0.4944], ["Ga", 0.3453, 0.528, 0.0041], ["O", 0.0811, 0.2985, 0.844], ["O", 0.2004, 0.3814, 0.2752], ["O", 0.6082, 0.7713, 0.6029], ["Sc", 0.6215, 0.9066, 0.2235], ["O", 0.1221, 0.941, 0.6739], ["Ga", 0.7991, 0.2492, 0.376], ["O", 0.8274, 0.6202, 0.5569], ["O", 0.2507, 0.3831, 0.0067], ["Ga", 0.0891, 0.1079, 0.6563], ["O", 0.9662, 0.1008, 0.7752], ["O", 0.9595, 0.8195, 0.4595], ["O", 0.4771, 0.1586, 0.9822], ["Sc", 0.6, 0.5035, 0.9678], ["Sc", 0.183, 0.6944, 0.2461], ["Ga", 0.4556, 0.7922, 0.9715], ["Ga", 0.754, 0.0617, 0.9631], ["O", 0.8968, 0.3888, 0.6861], ["O", 0.4377, 0.6042, 0.6282], ["O", 0.8815, 0.3315, 0.9876], ["Sc", 0.5705, 0.2746, 0.8697], ["O", 0.4483, 0.2594, 0.7163], ["Sc", 0.4066, 0.0871, 0.6849], ["Sc", 0.7686, 0.5069, 0.7106], ["O", 0.8056, 0.4105, 0.3423], ["O", 0.4659, 0.5341, 0.1291], ["O", 0.3843, 0.3467, 0.4627], ["Sc", 0.0844, 0.6809, 0.9518], ["O", 0.7662, 0.9293, 0.8647], ["O", 0.9699, 0.0087, 0.2419], ["O", 0.0547, 0.5325, 0.8735], ["O", 0.7209, 0.5708, 0.1096], ["Sc", 0.7048, 0.5236, 0.4369], ["Ga", 0.3578, 0.0467, 0.9534], ["O", 0.2067, 0.741, 0.8249], ["O", 0.9221, 0.7703, 0.8999], ["O", 0.7016, 0.4, 0.8392], ["O", 0.0247, 0.6169, 0.3396], ["O", 0.1687, 0.2455, 0.6223], ["Sc", 0.8664, 0.2725, 0.8179], ["O", 0.7777, 0.216, 0.2026], ["Ga", 0.2099, 0.8975, 0.8103], ["Sc", 0.8802, 0.6591, 0.2006], ["O", 0.4341, 0.2842, 0.226], ["O", 0.4269, 0.6469, 0.8967], ["Sc", 0.0793, 0.4199, 0.6682], ["O", 0.2275, 0.8621, 0.3144], ["O", 0.2683, 0.4556, 0.7071], ["O", 0.8293, 0.1349, 0.4933], ["Sc", 0.2548, 0.2559, 0.1534], ["Sc", 0.9264, 0.9909, 0.42], ["O", 0.6541, 0.0286, 0.0925], ["O", 0.4801, 0.0407, 0.2601], ["Sc", 0.3071, 0.9903, 0.2134], ["O", 0.0379, 0.7513, 0.1337], ["Sc", 0.762, 0.7858, 0.4925], ["O", 0.2387, 0.0891, 0.0706], ["O", 0.6334, 0.458, 0.595], ["O", 0.2962, 0.7806, 0.5592], ["O", 0.5851, 0.0324, 0.6382], ["O", 0.8172, 0.9037, 0.6344], ["Sc", 0.2539, 0.6413, 0.6804], ["Ga", 0.6597, 0.9085, 0.7138], ["Sc", 0.1438, 0.2445, 0.4332], ["Ga", 0.5409, 0.6816, 0.7426], ["O", 0.0874, 0.6065, 0.6178], ["Ga", 0.9432, 0.1598, 0.1775], ["O", 0.4516, 0.4215, 0.8878], ["Sc", 0.426, 0.1827, 0.3867], ["O", 0.5834, 0.7642, 0.0797], ["O", 0.8063, 0.8202, 0.1264], ["O", 0.2239, 0.6233, 0.0741], ["Sc", 0.4474, 0.4183, 0.6186], ["Sc", 0.9656, 0.9034, 0.087], ["O", 0.9791, 0.2474, 0.3274], ["O", 0.6169, 0.1964, 0.4083], ["Sc", 0.0251, 0.4341, 0.3164], ["O", 0.9561, 0.4946, 0.1455], ["O", 0.3706, 0.9513, 0.8063]]}, "run_times": ["r²SCAN and HSE06 on the channel's crystal in our DFT code (8 atoms): 8 s on 16 vCPUs (Intel Xeon).", "melt and quench of the insulator on the channel with PET-MAD, 10 runs (280 atoms): 1,276 to 1,896 s each on 16 vCPUs (AMD EPYC).", "r²SCAN relaxation of the stack in our DFT code, 10 runs (376 atoms): 144 to 460 s each on 16 vCPUs (Intel Xeon).", "melt, quench and vibrations of the glass with PET-MAD, on its energy's gradient, 6 runs (110 atoms): 4,168 to 4,472 s each on 4 vCPUs (AMD EPYC).", "r²SCAN relaxation of the glass in our DFT code, 6 runs (110 atoms): 102 to 1,292 s each on 16 vCPUs (AMD EPYC, Intel Xeon).", "levels of the glass in our DFT code, once with HSE06 and twice with dielectric-dependent PBE0, 6 runs (110 atoms): 238 to 646 s each on 16 vCPUs (AMD EPYC, Intel Xeon)."]}